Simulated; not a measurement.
{"material": "amorphous Si₀.₆Hf₀.₄O₁.₇₁N₀.₁₉ on 4H-SiC", "family": "amorphous insulators on GaN and silicon carbide", "design": {"channel": "4H-SiC", "host": "Si", "guest": "Hf", "share": 0.4, "nitrogen": 0.1}, "what": "one cell of amorphous Si₀.₆Hf₀.₄O₁.₇₁N₀.₁₉", "formula": "Hf15N8O64Si23", "method": "Quenched from the melt with the learned potential PET-MAD, which also gave the vibrations, and relaxed with its cell in r²SCAN (our DFT code). The gap with vibrations is from one snapshot, so its difference from the gap at rest is noisy. A gap is at Γ. It passes over one filled level for every 20 anions, and up to as many empty ones that are spread over fewer than ten atoms. The optical permittivity is from r²SCAN in VASP.", "check_against_measurements": {"summary": "Barriers for holes were compared with 18 photoemission values from three groups, mostly of simple oxides on GaN. A change of insulator within one group's values was 0.63 eV off, against 1.03 eV for predicting no change, but among the metal oxides alone it was hardly better than predicting no change. Barriers for electrons failed the same check (1.6 eV off, no better than no change), and oxynitrides, the interface's own dipole and the other properties are unchecked.", "properties": {"barrier for holes": {"bar": "missed, with an error in a change of 0.63 eV, where 0.5 was allowed and predicting no change gives 1.03", "least_change_taken_as_resolved": "0.65 eV"}}, "failed": {"barrier for electrons": "an error in a change of 1.63 eV, against a bar of 0.50 and 1.60 for predicting no change"}}, "known_limit": "Against 12 measured cases on GaN and SiC, ten of this method's conduction edges were within about 0.8 eV, as often high as low. MgO's was about 3 eV too low, and that of an oxide of Al and Ti 1.5 eV too high. So a change in the barrier for electrons between insulators was no better than predicting none.", "caveats": ["By our own rule, a cell is partly crystallised if its cations' strongest Bragg peak is over half a perfect crystal's. Glassy ones have 0.15 to 0.4 of it, and some lie between.", "The hybrid's gaps of these glasses can miss those of real films by about 2 eV either way. Silica's is 9.9 eV against a measured 8.9 (Afanas'ev and Stesmans, 2000), and MgO's barriers on GaN are 2.3 eV for holes and 0.1 for electrons, against a measured 1.2 and 2.8 (Supardan and colleagues, 2019)."], "quench_ps": 13.8, "partly_crystallised": false, "density_g_cm3": 4.814, "optical_permittivity_zz": 2.918, "gap_ev": {"r2scan": 4.159, "hse06": 5.171, "dielectric_dependent_pbe0": 6.8, "dielectric_dependent_pbe0_with_vibrations": 6.296}, "cations": {"Hf": {"anions_around": 5.933, "median_bond_angstrom": 2.109}, "Si": {"anions_around": 4.043, "median_bond_angstrom": 1.642}}, "largest_force_left_ev_angstrom": 0.02, "structure_from_learned_potential": {"lattice_angstrom": [[11.561, 0.0, 0.0], [0.0, 11.561, 0.0], [0.0, 0.0, 11.561]], "sites_fractional": [["Si", 0.8519, 0.9662, 0.0219], ["O", 0.4386, 0.2471, 0.3073], ["O", 0.3943, 0.0247, 0.7721], ["Si", 0.265, 0.9751, 0.8069], ["Hf", 0.8886, 0.4556, 0.0308], ["Si", 0.8037, 0.6617, 0.6602], ["O", 0.4281, 0.9897, 0.0881], ["Si", 0.3829, 0.574, 0.9175], ["Hf", 0.135, 0.2798, 0.2227], ["O", 0.0588, 0.1358, 0.1204], ["Hf", 0.0693, 0.5111, 0.636], ["O", 0.0042, 0.7285, 0.1113], ["O", 0.7654, 0.5674, 0.5619], ["Hf", 0.5732, 0.0168, 0.9928], ["Si", 0.0642, 0.0111, 0.1846], ["Hf", 0.3135, 0.2713, 0.4306], ["O", 0.3383, 0.2521, 0.7761], ["O", 0.8933, 0.5454, 0.212], ["Si", 0.271, 0.7149, 0.7153], ["O", 0.4314, 0.3502, 0.536], ["O", 0.7527, 0.6302, 0.7842], ["O", 0.6694, 0.1446, 0.9158], ["N", 0.7104, 0.8308, 0.4085], ["Si", 0.7978, 0.1779, 0.885], ["O", 0.1666, 0.3774, 0.6168], ["O", 0.5913, 0.8871, 0.8882], ["Hf", 0.6728, 0.1721, 0.6133], ["O", 0.1717, 0.2571, 0.9019], ["O", 0.6452, 0.608, 0.26], ["O", 0.9401, 0.9505, 0.139], ["O", 0.3223, 0.5895, 0.429], ["O", 0.8327, 0.224, 0.5375], ["N", 0.6949, 0.0061, 0.5611], ["O", 0.8563, 0.3036, 0.93], ["Si", 0.9286, 0.6817, 0.2164], ["Si", 0.2939, 0.0279, 0.0763], ["O", 0.6615, 0.3779, 0.5868], ["O", 0.2525, 0.3898, 0.1139], ["O", 0.1967, 0.5815, 0.2345], ["O", 0.5757, 0.8146, 0.2222], ["Hf", 0.8274, 0.2214, 0.3596], ["O", 0.5787, 0.4126, 0.3791], ["O", 0.0977, 0.5806, 0.4506], ["N", 0.7775, 0.0538, 0.3323], ["Si", 0.5708, 0.8385, 0.3612], ["Si", 0.2337, 0.5318, 0.1074], ["O", 0.1318, 0.5472, 0.0113], ["O", 0.4775, 0.7584, 0.427], ["O", 0.1586, 0.6762, 0.6352], ["O", 0.4543, 0.1666, 0.9354], ["Hf", 0.8611, 0.9012, 0.3185], ["O", 0.746, 0.7894, 0.6445], ["O", 0.3965, 0.4348, 0.9205], ["Hf", 0.0459, 0.7544, 0.5057], ["O", 0.2506, 0.9921, 0.946], ["O", 0.9781, 0.2596, 0.3021], ["Si", 0.5703, 0.2722, 0.3385], ["O", 0.1401, 0.895, 0.5043], ["O", 0.8123, 0.4081, 0.4096], ["N", 0.272, 0.6205, 0.8295], ["O", 0.8085, 0.193, 0.738], ["N", 0.2073, 0.3869, 0.3553], ["O", 0.8611, 0.8386, 0.9597], ["Hf", 0.1767, 0.2247, 0.7086], ["N", 0.8953, 0.082, 0.9414], ["O", 0.9018, 0.8825, 0.5008], ["O", 0.0274, 0.1634, 0.5798], ["O", 0.5229, 0.5638, 0.5389], ["O", 0.1935, 0.9632, 0.1591], ["Si", 0.4372, 0.1557, 0.7941], ["Si", 0.7607, 0.8776, 0.5379], ["Si", 0.9258, 0.2396, 0.652], ["Si", 0.206, 0.5323, 0.3686], ["O", 0.2809, 0.1683, 0.1009], ["O", 0.9085, 0.3956, 0.6241], ["Hf", 0.3248, 0.2883, 0.9717], ["Si", 0.6667, 0.719, 0.1791], ["O", 0.0179, 0.3475, 0.0841], ["Hf", 0.7301, 0.4653, 0.2588], ["O", 0.9415, 0.6672, 0.6251], ["Hf", 0.0173, 0.2179, 0.9644], ["O", 0.0281, 0.0002, 0.3222], ["O", 0.6863, 0.2828, 0.2537], ["O", 0.883, 0.6112, 0.9723], ["Hf", 0.1247, 0.0631, 0.472], ["O", 0.198, 0.1558, 0.3372], ["O", 0.5389, 0.9756, 0.3739], ["Si", 0.791, 0.432, 0.5464], ["O", 0.8042, 0.7604, 0.2055], ["N", 0.6197, 0.1849, 0.443], ["O", 0.0644, 0.5129, 0.8028], ["O", 0.659, 0.6916, 0.0459], ["O", 0.5452, 0.1859, 0.717], ["O", 0.9749, 0.7419, 0.3361], ["O", 0.2649, 0.8461, 0.7583], ["Si", 0.5418, 0.4291, 0.5179], ["O", 0.3791, 0.7055, 0.6259], ["O", 0.1686, 0.0541, 0.7463], ["O", 0.4988, 0.6392, 0.8747], ["Si", 0.4213, 0.6556, 0.5033], ["Si", 0.6555, 0.0425, 0.4181], ["Hf", 0.6423, 0.7243, 0.884], ["O", 0.0093, 0.2527, 0.7681], ["O", 0.7382, 0.4334, 0.095], ["O", 0.3454, 0.6001, 0.0546], ["Si", 0.1305, 0.6124, 0.8826], ["O", 0.2544, 0.1558, 0.5511], ["N", 0.065, 0.7388, 0.8815], ["O", 0.722, 0.978, 0.0742], ["Si", 0.9586, 0.7327, 0.9731]]}, "structure_after_r2scan": {"lattice_angstrom": [[11.594, -0.102, 0.13], [-0.102, 11.562, 0.051], [0.13, 0.051, 11.476]], "sites_fractional": [["Si", 0.8508, 0.9692, 0.0236], ["O", 0.4445, 0.2454, 0.304], ["O", 0.3908, 0.0257, 0.7636], ["Si", 0.2626, 0.9743, 0.8056], ["Hf", 0.8983, 0.4613, 0.0266], ["Si", 0.8016, 0.6586, 0.6634], ["O", 0.4264, 0.9904, 0.0929], ["Si", 0.38, 0.577, 0.9123], ["Hf", 0.1388, 0.2786, 0.2207], ["O", 0.0604, 0.1356, 0.1182], ["Hf", 0.068, 0.5101, 0.6386], ["O", 0.0069, 0.7371, 0.1099], ["O", 0.7658, 0.5672, 0.5617], ["Hf", 0.5742, 0.0193, 0.9977], ["Si", 0.0628, 0.0115, 0.1843], ["Hf", 0.316, 0.2684, 0.4274], ["O", 0.3395, 0.2508, 0.7737], ["O", 0.8979, 0.5473, 0.2124], ["Si", 0.2676, 0.7153, 0.7127], ["O", 0.4316, 0.3441, 0.5354], ["O", 0.7489, 0.6237, 0.7883], ["O", 0.6688, 0.1542, 0.927], ["N", 0.7103, 0.8257, 0.4121], ["Si", 0.7975, 0.1839, 0.8898], ["O", 0.1666, 0.3801, 0.6208], ["O", 0.5944, 0.8958, 0.8868], ["Hf", 0.6755, 0.168, 0.6162], ["O", 0.1724, 0.2627, 0.9005], ["O", 0.6452, 0.6032, 0.2522], ["O", 0.9377, 0.9532, 0.1406], ["O", 0.3203, 0.5841, 0.4305], ["O", 0.8351, 0.2208, 0.5375], ["N", 0.6926, 0.0025, 0.5636], ["O", 0.8598, 0.3086, 0.929], ["Si", 0.9311, 0.6843, 0.2153], ["Si", 0.294, 0.0282, 0.0764], ["O", 0.6616, 0.376, 0.5876], ["O", 0.2509, 0.3922, 0.1099], ["O", 0.1951, 0.5801, 0.2358], ["O", 0.5817, 0.8135, 0.2216], ["Hf", 0.8295, 0.2201, 0.3589], ["O", 0.5831, 0.4098, 0.3799], ["O", 0.095, 0.5762, 0.4525], ["N", 0.7783, 0.0521, 0.3342], ["Si", 0.5733, 0.8343, 0.3618], ["Si", 0.2304, 0.5335, 0.1064], ["O", 0.1254, 0.5501, 0.0153], ["O", 0.4773, 0.7509, 0.4224], ["O", 0.1561, 0.6763, 0.6338], ["O", 0.4512, 0.1634, 0.934], ["Hf", 0.8599, 0.9006, 0.3198], ["O", 0.7418, 0.7857, 0.6509], ["O", 0.3982, 0.4385, 0.9151], ["Hf", 0.0436, 0.7541, 0.5061], ["O", 0.2538, 0.9894, 0.9463], ["O", 0.9822, 0.2544, 0.304], ["Si", 0.5745, 0.2695, 0.3389], ["O", 0.138, 0.8952, 0.504], ["O", 0.8149, 0.4075, 0.4088], ["N", 0.268, 0.6187, 0.8266], ["O", 0.8074, 0.1934, 0.741], ["N", 0.2094, 0.3834, 0.3554], ["O", 0.8653, 0.8452, 0.958], ["Hf", 0.1771, 0.2241, 0.7091], ["N", 0.8924, 0.0874, 0.944], ["O", 0.8991, 0.8802, 0.5036], ["O", 0.027, 0.1621, 0.5807], ["O", 0.5201, 0.5589, 0.54], ["O", 0.1911, 0.9632, 0.1599], ["Si", 0.4361, 0.1541, 0.7925], ["Si", 0.7578, 0.8747, 0.5419], ["Si", 0.9258, 0.2389, 0.6525], ["Si", 0.2044, 0.5283, 0.3703], ["O", 0.2808, 0.1694, 0.0989], ["O", 0.9067, 0.3951, 0.6243], ["Hf", 0.3263, 0.2901, 0.9675], ["Si", 0.6693, 0.7178, 0.1745], ["O", 0.0187, 0.3478, 0.086], ["Hf", 0.7339, 0.4649, 0.2566], ["O", 0.9393, 0.6673, 0.6298], ["Hf", 0.0174, 0.2218, 0.9649], ["O", 0.0263, 0.0003, 0.3234], ["O", 0.6907, 0.2808, 0.2521], ["O", 0.8832, 0.6191, 0.9747], ["Hf", 0.1233, 0.0629, 0.4718], ["O", 0.2007, 0.1547, 0.3351], ["O", 0.5407, 0.9706, 0.376], ["Si", 0.7913, 0.4321, 0.5459], ["O", 0.8057, 0.7587, 0.2045], ["N", 0.6203, 0.1824, 0.4454], ["O", 0.0563, 0.5134, 0.8083], ["O", 0.6595, 0.698, 0.0393], ["O", 0.5495, 0.1876, 0.7218], ["O", 0.9751, 0.742, 0.3366], ["O", 0.2633, 0.8463, 0.7548], ["Si", 0.5427, 0.425, 0.5193], ["O", 0.3774, 0.7046, 0.6235], ["O", 0.1648, 0.0541, 0.7516], ["O", 0.4942, 0.6488, 0.8691], ["Si", 0.4202, 0.6495, 0.5025], ["Si", 0.6546, 0.0407, 0.4202], ["Hf", 0.6396, 0.7307, 0.8774], ["O", 0.0091, 0.253, 0.7677], ["O", 0.7476, 0.4342, 0.0927], ["O", 0.3412, 0.6031, 0.0499], ["Si", 0.1267, 0.6141, 0.8835], ["O", 0.2525, 0.155, 0.5506], ["N", 0.0678, 0.7419, 0.8784], ["O", 0.7207, 0.9769, 0.0777], ["Si", 0.9606, 0.7399, 0.9716]]}, "run_times": ["r²SCAN and HSE06 on the channel's crystal in our DFT code (8 atoms): 8 s on 16 vCPUs (Intel Xeon).", "melt, quench and vibrations of the glass with PET-MAD, 6 runs (110 atoms): 2,284 to 2,902 s each on 4 vCPUs (AMD EPYC).", "r²SCAN relaxation of the glass in our DFT code, 6 runs (110 atoms): 137 to 365 s each on 16 vCPUs (AMD EPYC, Intel Xeon).", "levels of the glass in our DFT code, once with HSE06 and twice with dielectric-dependent PBE0, 6 runs (110 atoms): 372 to 637 s each on 16 vCPUs (AMD EPYC, Intel Xeon).", "melt and quench of the insulator on the channel with PET-MAD, 10 runs (281 atoms): 1,074 to 1,912 s each on 16 vCPUs (AMD EPYC, Intel Xeon).", "r²SCAN relaxation of the stack in our DFT code, 10 runs (377 atoms): 269 to 599 s each on 16 vCPUs (AMD EPYC, Intel Xeon)."]}